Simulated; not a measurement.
{"formula": "LaMg3Ni", "space_group": "P2_1/m", "property": "electric field gradients and quadrupole couplings", "method": {"name": "r²SCAN", "program": "our DFT code", "known_error": "In our tests on 74 crystals, 83 quadrupole couplings of various elements lay typically 10% from the measured ones, and within 25% four times in five, though small ones can be far off."}, "notes": ["The gradients are for atoms at rest. Vzz is the tensor's principal value of largest size. A coupling is the size of eQVzz/h, for the isotope's tabulated quadrupole moment Q (Stone, IAEA, INDC(NDS)-0833, 2021). A site's number counts its element's sites in the structure's order.", "The gradient at Ni is less sure than the known error says. In our repeats of gradients over 0.3 × 10²¹ V/m² that passed our other checks, our DFT code's and VASP's sizes differed by over a quarter at 17 of 48 sites of Ni and 12 of 44 of Ir, against 4% of all others."], "caution": "Some of these results are doubtful; see the notes after them.", "values": {"sites": {"La": {"Vzz_1e21_V_per_m2": 4.26, "asymmetry": 0.64, "Vzz_axis": "at 30° to its shortest bond (to Ni)", "isotope": "139La", "quadrupole_coupling_size_MHz": 21.2, "highest_NQR_line_MHz": 4.35}, "Mg1": {"Vzz_1e21_V_per_m2": -1.01, "asymmetry": 0.09, "isotope": "25Mg", "quadrupole_coupling_size_MHz": 4.84, "highest_NQR_line_MHz": 1.45}, "Mg2": {"Vzz_1e21_V_per_m2": 0.64, "asymmetry": 0.92, "isotope": "25Mg", "quadrupole_coupling_size_MHz": 3.09, "highest_NQR_line_MHz": 0.827}, "Ni": {"Vzz_1e21_V_per_m2": 6.74, "asymmetry": 0.37, "isotope": "61Ni", "quadrupole_coupling_size_MHz": 26.4, "highest_NQR_line_MHz": 13.5}}}, "structure": {"cell": {"a": 5.477, "b": 5.961, "c": 7.342, "beta": 108.77}, "sites": [["La", "2e", 0.0891, 0.25, 0.3968], ["Mg", "2e", 0.0356, 0.25, 0.886], ["Mg", "4f", 0.4833, 0.5031, 0.2044], ["Ni", "2e", 0.6666, 0.25, 0.525]], "relaxed_in": "r²SCAN", "starting_structure": "a calculated one from the Alexandria database"}, "ground_state": {"method": "r²SCAN", "program": "our DFT code", "energy_above_hull_meV_per_atom": 34, "magnetic_order": "none"}, "notes_on_the_results": {"notes": ["At Mg1, Mg2 and Ni, a coarser mesh of k-points may change the gradient by up to a quarter, or by 0.04 × 10²¹ V/m² where it is small.", "Where the asymmetry is near 1, Vzz's sign and axis say little."]}, "run_times": {"this_property": ["Our DFT code, r²SCAN single point with electric field gradients, 2 runs (10 atoms): 22 s (810 k-points) and 42 s (1,728 k-points) on 16 vCPUs (AMD EPYC)."]}}